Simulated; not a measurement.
{"formula": "C13H13NO5", "space_group": "Pc", "property": "orbital make-up of the electronic states", "method": {"name": "r²SCAN+rVV10, with Löwdin's projections of the states", "program": "our DFT code", "known_error": "In our tests on 61 crystals, our DFT code and VASP agreed within 0.05 eV on a centre and 1 point on a share nine times in ten, but another choice of orbitals often changes a share by 10 to 60% of itself, and typically moves a centre by 0.1 eV, or by 0.3 for an early metal's d and 0.7 for a metal's p."}, "notes": ["Our DFT code projects the states on free atoms' orbitals, made orthogonal by Löwdin's method, and our own script averages over energy, so counts and shares are approximate.", "A shell's centre is the mean energy of the middle 80% of its filled states, over all its element's atoms, and its marks are the means around their 10% and 90% points. Its count includes its share of the bonds, so a formally empty shell has one too.", "Energies are from the valence-band top, and states are counted down to −12 eV. A shell may have gaps between its marks, so its centre is a mean and needn't be a level. Weight in a distant band can pull a mark far out, and the centre too.", "The shares of the highest filled and the lowest empty state are means over any states that are degenerate with them. Those within 0.3 eV can differ, since a flatter band nearby can outweigh that state.", "The rest of the states lies in shells that aren't named, such as most elements' outer s, or in no orbital, as between the atoms.", "The remaining notes are on the crystal's structure and ground state.", "In a crystal of molecules, the gap in r²SCAN+rVV10 was typically 35 to 45% narrower than by G₀W₀ in our tests."], "caution": "Some of these results are doubtful; see the notes after them.", "values": {"filled_shells": {"C 2p": {"electrons_per_atom": 2.7, "centre_eV": -4.89, "lower_mark_eV": -9.2, "upper_mark_eV": -1.2}, "H 1s": {"electrons_per_atom": 0.6, "centre_eV": -5.67, "lower_mark_eV": -9.4, "upper_mark_eV": -2.9}, "O 2p": {"electrons_per_atom": 4.8, "centre_eV": -3.18, "lower_mark_eV": -7.2, "upper_mark_eV": -0.6}, "N 2p": {"electrons_per_atom": 2.9, "centre_eV": -6.21, "lower_mark_eV": -10.5, "upper_mark_eV": -2.3}}, "shares_within_0.3_eV_of_the_valence_band_top_percent": {"C 2p": 88, "O 2p": 8, "N 2p": 3, "the rest": 1}, "shares_within_0.3_eV_of_the_conduction_band_bottom_percent": {"C 2p": 80, "N 2p": 15, "O 2p": 1, "the rest": 3}, "shares_of_the_highest_filled_state_percent": {"C 2p": 94, "O 2p": 5}, "shares_of_the_lowest_empty_state_percent": {"C 2p": 77, "N 2p": 18, "O 2p": 1, "the rest": 4}}, "structure": {"cell": {"a": 10.036, "b": 7.665, "c": 7.868, "beta": 104.34}, "sites": [["C", "2a", 0, 0.0514, 0], ["C", "2a", 0.0387, 0.1237, 0.4817], ["C", "2a", 0.0584, 0.3527, 0.0849], ["C", "2a", 0.1022, 0.1801, 0.0671], ["C", "2a", 0.1753, 0.1682, 0.5296], ["C", "2a", 0.2413, 0.1296, 0.1166], ["C", "2a", 0.2763, 0.0413, 0.598], ["C", "2a", 0.5934, 0.2204, 0.0246], ["C", "2a", 0.6183, 0.2994, 0.7221], ["C", "2a", 0.6448, 0.251, 0.2186], ["C", "2a", 0.6796, 0.3184, 0.9214], ["C", "2a", 0.8622, 0.1027, 0.9546], ["C", "2a", 0.9222, 0.3931, 1.0373], ["H", "2a", 0.1336, 0.4508, 0.1426], ["H", "2a", 0.2068, 0.3009, 0.5124], ["H", "2a", 0.3182, 0.2269, 0.1711], ["H", "2a", 0.3833, 0.0805, 0.6361], ["H", "2a", 0.3897, 0.4564, 0.7862], ["H", "2a", 0.3924, 0.4446, 0.4557], ["H", "2a", 0.487, 0.2662, 0.9827], ["H", "2a", 0.5904, 0.0801, 1], ["H", "2a", 0.6125, 0.199, 0.4446], ["H", "2a", 0.6776, 0.4567, 0.9517], ["H", "2a", 0.7802, 0.0109, 0.9051], ["H", "2a", 0.8812, 0.5215, 1.0488], ["H", "2a", 0.9595, 0.2187, 0.4274], ["O", "2a", 0.33, 0.5058, 0.3599], ["O", "2a", 0.5061, 0.3753, 0.6641], ["O", "2a", 0.5695, 0.1744, 0.3122], ["O", "2a", 0.683, 0.2101, 0.635], ["O", "2a", 0.7478, 0.3363, 0.2828], ["N", "2a", 0.8259, 0.2672, 0.9725]], "relaxed_in": "r²SCAN+rVV10", "starting_structure": "a measured one from the Crystallography Open Database"}, "ground_state": {"method": "r²SCAN+rVV10", "program": "our DFT code", "energy_above_hull_meV_per_atom": 173, "magnetic_order": "none"}, "notes_on_the_results": {"notes": ["What a shell has below the lowest energy that is counted, as in the 2s bands of N, O and F, is left out, so its count can be short. That limit may run through a band here, so the marks and centres of N 2p may depend on it.", "The remaining notes are on the crystal's structure and ground state.", "The crystal's relaxation moved far from the starting structure.", "Its volume ends 6% smaller than in the measured structure from which it began. The calculation leaves out thermal and zero-point expansion."]}, "run_times": {"this_property": ["Our DFT code, r²SCAN+rVV10 single point with density of states (64 atoms, 48 k-points, 384-point k-mesh for the density of states): 3.3 min on 16 vCPUs (AMD EPYC)."]}}